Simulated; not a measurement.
{"material": "amorphous SiO₂/largely crystalline HfO₂ with an oxide layer of 50% Ba and 50% Y", "family": "dipole layers between amorphous silica and largely crystalline hafnia", "design": {"dopant": "Y", "codopant": "Ba", "share": 50}, "added_cations_1e14_per_cm2": {"Ba": 3.63, "Y": 3.63}, "method": "Learned potentials made this structure. NEP89 quenched the two films, and PET-MAD relaxed them, and then, with every mass set to 25 u, melted the middle of the stack at 5000 K, held it at 3200 K for 4.5 ps, cooled it to 1400 K in 9 ps and then to 100 K, and relaxed it. r²SCAN at 500 eV (PAW, Γ point, dipole correction) then relaxed it for up to 12 steps, towards 0.12 eV/Å. Atoms tagged 0 stayed where the potentials put them, and those tagged 2 moved as one body. The undoped stacks' and crystalline oxides' values were calculated beforehand in the DFT code, with the same PAW files. A threshold shift is the vacuum step of a blank, which is the same stack with a layer of HfO₂, less this stack's.", "check_against_measurements": "This method missed its check: for six elements, differences between mean shifts were 0.32 V off, where 0.25 was allowed and predicting no change gives 0.44. That supports a large change's direction, and not its size. The other quantities are unchecked. No measured shift was compared for Ba. Measured with Y alone, in other stacks: −0.14 V for 0.1 nm of its oxide, and −0.22 V for 0.7 nm (Zheng et al., IEEE Transactions on Electron Devices, 2022).", "limits": "There is no silicon channel, gate metal or fixed charge, and the layer was put at the interface by hand. The potentials have no explicit long-range electrostatics. PET-MAD's energies favour large dipoles more than r²SCAN's do, so it probably exaggerates differences between layers. The slab's free faces can set its gap. The melt's height is fixed by an assumed volume for each oxide, which the added thickness mostly repeats.", "note": "This is one small glass. Its step scatters from glass to glass by 0.6 to 1.2 V, depending on the layer, so only the mean of many is a prediction. A state's shares are as the DFT code divides it among the atoms, and another division would give other shares.", "zero_of_the_shifts": "The blank only adds HfO₂ to HfO₂, which should shift nothing, yet its vacuum step lies 0.26 ± 0.05 V from that of the stack with no layer, for an unknown cause. So the zero of these shifts is unsure by about that much, and those from the blank were mostly more negative than the measured ones.", "threshold_shift_of_all_cells_V": {"mean": -1.091, "standard_error": 0.063, "cells": 128, "mean_from_the_stack_with_no_layer": -0.827}, "r2SCAN": {"vacuum_step_hafnia_less_silica_eV": 0.917, "slab_gap_eV": 2.932, "highest_filled_state_shares": {"O": 0.96, "Si": 0.0, "Hf": 0.04, "Y": 0.01, "Ba": 0.0}, "lowest_empty_state_shares": {"O": 0.62, "Si": 0.36, "Hf": 0.0, "Y": 0.0, "Ba": 0.01}, "threshold_shift_V": -2.536, "largest_force_left_eV_per_angstrom": 0.11, "dopants": {"Ba": {"effective_coordination_number": 5.13, "oxygen_bond_angstrom": 2.712, "share_of_its_oxygens_on_Si": 0.7, "share_of_its_oxygens_on_Hf": 0.4}, "Y": {"effective_coordination_number": 4.92, "oxygen_bond_angstrom": 2.209, "share_of_its_oxygens_on_Si": 0.47, "share_of_its_oxygens_on_Hf": 0.59}}, "Si_O_Si_bridges": 42, "oxygens_on_one_Si": 13, "O_O_bonds": 0}, "structure_from_the_learned_potentials": {"cell_angstrom": [10.5, 10.5, 30.0], "elements": "O O O O O O Si Si O Si Si O Si Si O O O Si O O O O O Si O Si O O O O O O Si O O Si Si Si O Si O O O O Si O O O Si O O Si Si Si O Si O O O Si O Si O O O Si O O O Si O O O Hf O Hf O O Hf O O O O O Hf Hf O O O O O O Hf O Hf O O O O Hf O O O O O O Hf Hf Hf Hf O O Hf O O O Hf Hf O O O Hf O O O Hf Hf Hf O Hf O O O Hf Hf O O Hf O O O O O Hf Y Y O O Ba O O O Ba O O O O O Ba Y Y Ba", "tags": "010010110101110000001111100001100101110110010101000011100010001111111111211221122212122212112112111122211112121122222122212122222121121112112111111111111111111111", "positions_angstrom": [[6.141, 8.973, 7.64], [9.707, 4.849, 11.311], [9.391, 1.949, 9.4], [10.166, 5.298, 6.594], [0.858, 7.764, 10.234], [6.963, 2.756, 8.753], [8.322, 3.196, 9.512], [2.538, 9.811, 12.905], [1.742, 6.793, 5.822], [4.878, 8.855, 10.787], [8.683, 5.002, 7.2], [8.633, 0.166, 11.434], [8.084, 4.89, 11.694], [2.902, 8.621, 15.726], [5.403, 3.307, 6.795], [3.148, 7.397, 7.999], [1.824, 9.548, 8.324], [3.17, 6.574, 6.594], [3.683, 3.306, 8.773], [4.172, 9.455, 9.39], [6.46, 9.177, 11.287], [7.041, 5.756, 10.718], [9.249, 8.121, 11.856], [3.276, 3.8, 10.29], [4.853, 7.244, 10.608], [0.199, 6.823, 6.345], [8.494, 9.266, 6.916], [4.538, 7.1, 5.866], [6.724, 8.22, 5.345], [3.221, 2.482, 11.219], [1.256, 3.55, 12.695], [7.877, 6.436, 6.979], [0.592, 8.653, 8.91], [1.844, 4.601, 10.44], [10.077, 9.801, 9.394], [9.027, 0.401, 9.86], [0.383, 7.76, 11.79], [8.014, 9.238, 12.082], [7.638, 0.006, 9.155], [7.87, 2.436, 15.752], [3.446, 9.391, 17.064], [3.407, 5.007, 6.846], [8.854, 4.558, 8.774], [0.915, 6.299, 12.364], [5.357, 8.448, 6.284], [7.725, 5.194, 13.181], [4.016, 9.436, 6.626], [3.452, 2.556, 13.886], [8.147, 7.855, 6.134], [7.968, 3.675, 6.515], [6.979, 1.038, 6.807], [7.304, 10.127, 7.628], [2.456, 2.349, 12.672], [5.491, 5.797, 10.241], [1.283, 8.843, 12.576], [4.506, 4.257, 7.762], [0.11, 7.644, 7.747], [5.345, 5.358, 8.675], [7.706, 9.49, 13.615], [3.329, 9.028, 8.074], [9.567, 7.525, 5.366], [6.842, 2.643, 7.143], [6.582, 1.896, 14.925], [6.909, 8.392, 17.244], [3.891, 9.479, 11.97], [8.771, 0.63, 17.743], [4.491, 4.701, 10.972], [2.975, 9.739, 14.457], [7.794, 3.35, 11.068], [0.782, 4.804, 11.696], [8.906, 1.202, 16.136], [1.922, 0.808, 12.641], [10.331, 3.615, 24.653], [3.227, 9.318, 19.287], [9.391, 7.48, 18.73], [10.329, 10.305, 23.128], [5.08, 9.187, 22.84], [6.702, 5.303, 20.94], [5.098, 6.661, 20.528], [5.079, 6.465, 22.641], [5.08, 3.935, 22.831], [6.827, 3.616, 24.65], [1.528, 2.8, 18.797], [8.579, 9.19, 22.835], [5.041, 1.5, 20.516], [6.829, 5.054, 23.121], [10.332, 6.421, 24.593], [10.327, 1.172, 24.604], [6.989, 2.585, 20.354], [1.578, 9.185, 22.836], [10.389, 5.296, 20.918], [1.542, 5.392, 18.949], [1.578, 7.713, 24.225], [3.326, 0.098, 20.995], [3.241, 4.018, 18.933], [8.58, 3.94, 22.839], [8.569, 10.197, 19.382], [1.554, 0.058, 19.095], [8.506, 4.942, 19.149], [6.604, 9.419, 19.058], [5.087, 1.214, 22.644], [8.579, 6.468, 22.638], [3.326, 8.861, 24.655], [6.698, 0.114, 20.978], [3.392, 5.336, 20.86], [6.177, 5.622, 15.812], [6.701, 4.027, 18.962], [1.579, 2.466, 24.229], [8.662, 6.602, 20.437], [5.079, 7.714, 24.228], [10.257, 4.63, 17.125], [7.142, 0.402, 17.603], [10.331, 5.052, 23.122], [3.33, 6.419, 24.597], [1.584, 6.462, 22.639], [10.328, 8.862, 24.652], [3.329, 10.299, 23.127], [10.428, 9.212, 19.408], [6.828, 6.422, 24.596], [6.83, 8.863, 24.653], [8.58, 1.22, 22.644], [1.557, 1.507, 20.518], [1.581, 3.933, 22.835], [9.229, 7.165, 15.678], [3.33, 3.613, 24.652], [3.33, 5.051, 23.122], [8.578, 7.718, 24.223], [5.081, 2.468, 24.226], [3.332, 1.171, 24.596], [8.639, 1.376, 20.587], [1.575, 1.213, 22.646], [5.146, 5.451, 18.784], [1.58, 8.012, 18.866], [6.83, 10.306, 23.128], [10.389, 4.045, 19.176], [10.383, 0.092, 21.033], [4.993, 2.829, 18.849], [8.58, 2.467, 24.23], [3.279, 2.62, 20.622], [10.29, 2.644, 20.766], [6.834, 1.173, 24.604], [3.262, 3.909, 16.933], [3.28, 7.882, 20.794], [1.619, 6.694, 20.555], [0.34, 6.774, 17.197], [5.282, 7.058, 17.064], [3.975, 7.446, 15.375], [9.271, 1.953, 18.593], [0.819, 2.664, 16.057], [8.887, 3.316, 14.861], [10.396, 7.861, 20.949], [4.899, 0.136, 19.014], [6.247, 1.529, 12.598], [4.926, 8.094, 19.01], [9.81, 9.865, 17.374], [1.461, 7.972, 15.824], [7.007, 7.809, 20.354], [7.306, 3.329, 17.044], [4.705, 1.395, 16.658], [8.211, 5.299, 15.397], [8.362, 9.065, 15.784], [4.126, 4.996, 14.592]]}, "structure_after_r2SCAN": {"cell_angstrom": [10.5, 10.5, 30.0], "elements": "O O O O O O Si Si O Si Si O Si Si O O O Si O O O O O Si O Si O O O O O O Si O O Si Si Si O Si O O O O Si O O O Si O O Si Si Si O Si O O O Si O Si O O O Si O O O Si O O O Hf O Hf O O Hf O O O O O Hf Hf O O O O O O Hf O Hf O O O O Hf O O O O O O Hf Hf Hf Hf O O Hf O O O Hf Hf O O O Hf O O O Hf Hf Hf O Hf O O O Hf Hf O O Hf O O O O O Hf Y Y O O Ba O O O Ba O O O O O Ba Y Y Ba", "tags": "010010110101110000001111100001100101110110010101000011100010001111111111211221122212122212112112111122211112121122222122212122222121121112112111111111111111111111", "positions_angstrom": [[6.141, 8.973, 7.64], [9.666, 4.76, 11.304], [9.391, 1.949, 9.4], [10.166, 5.298, 6.594], [0.855, 7.733, 10.202], [6.963, 2.756, 8.753], [8.321, 3.198, 9.53], [2.501, 9.808, 12.8], [1.742, 6.793, 5.822], [4.873, 8.821, 10.764], [8.683, 5.002, 7.2], [8.624, 0.151, 11.42], [8.044, 4.844, 11.724], [2.958, 8.538, 15.454], [5.403, 3.307, 6.795], [3.148, 7.397, 7.999], [1.824, 9.548, 8.324], [3.17, 6.574, 6.594], [3.683, 3.306, 8.773], [4.172, 9.455, 9.39], [6.452, 9.152, 11.195], [7.03, 5.72, 10.702], [9.23, 8.098, 11.785], [3.25, 3.791, 10.281], [4.83, 7.214, 10.586], [0.199, 6.823, 6.345], [8.494, 9.266, 6.916], [4.538, 7.1, 5.866], [6.724, 8.22, 5.345], [3.212, 2.45, 11.166], [1.244, 3.498, 12.64], [7.877, 6.436, 6.979], [0.592, 8.653, 8.91], [1.814, 4.576, 10.411], [10.077, 9.801, 9.394], [9.03, 0.402, 9.866], [0.357, 7.724, 11.758], [7.99, 9.208, 12.018], [7.638, 0.006, 9.155], [7.832, 2.403, 15.435], [3.568, 9.2, 16.816], [3.407, 5.007, 6.846], [8.854, 4.558, 8.774], [0.856, 6.258, 12.315], [5.357, 8.448, 6.284], [7.633, 5.201, 13.175], [4.016, 9.436, 6.626], [3.441, 2.417, 13.796], [8.147, 7.855, 6.134], [7.968, 3.675, 6.515], [6.979, 1.038, 6.807], [7.304, 10.127, 7.628], [2.421, 2.293, 12.602], [5.483, 5.772, 10.25], [1.269, 8.809, 12.515], [4.506, 4.257, 7.762], [0.11, 7.644, 7.747], [5.345, 5.358, 8.675], [7.621, 9.441, 13.525], [3.329, 9.028, 8.074], [9.567, 7.525, 5.366], [6.842, 2.643, 7.143], [6.496, 1.978, 14.61], [6.898, 8.49, 16.997], [3.875, 9.473, 11.903], [8.725, 0.655, 17.461], [4.472, 4.678, 10.962], [2.988, 9.789, 14.328], [7.741, 3.318, 11.062], [0.746, 4.757, 11.674], [8.784, 1.106, 15.803], [1.844, 0.774, 12.481], [10.312, 3.651, 24.338], [3.225, 9.321, 19.036], [9.406, 7.5, 18.396], [10.311, 10.342, 22.813], [5.061, 9.224, 22.526], [6.679, 5.318, 20.599], [5.083, 6.68, 20.245], [5.06, 6.502, 22.326], [5.062, 3.972, 22.516], [6.809, 3.652, 24.336], [1.505, 2.829, 18.515], [8.561, 9.227, 22.52], [5.033, 1.551, 20.213], [6.811, 5.09, 22.807], [10.313, 6.458, 24.278], [10.309, 1.208, 24.29], [6.996, 2.628, 20.015], [1.56, 9.222, 22.521], [10.366, 5.325, 20.598], [1.52, 5.412, 18.637], [1.56, 7.75, 23.91], [3.3, 0.137, 20.693], [3.227, 4.047, 18.664], [8.562, 3.977, 22.524], [8.577, 10.23, 19.081], [1.574, 0.086, 18.76], [8.484, 4.98, 18.798], [6.589, 9.486, 18.828], [5.068, 1.251, 22.329], [8.561, 6.504, 22.324], [3.308, 8.898, 24.34], [6.682, 0.163, 20.661], [3.361, 5.361, 20.552], [6.28, 5.664, 15.829], [6.661, 4.091, 18.649], [1.561, 2.503, 23.915], [8.658, 6.643, 20.115], [5.06, 7.751, 23.913], [10.244, 4.619, 16.815], [7.08, 0.52, 17.426], [10.313, 5.088, 22.807], [3.311, 6.455, 24.282], [1.565, 6.499, 22.324], [10.309, 8.899, 24.337], [3.311, 10.336, 22.812], [10.435, 9.25, 19.098], [6.81, 6.458, 24.281], [6.811, 8.9, 24.339], [8.562, 1.256, 22.329], [1.547, 1.526, 20.21], [1.563, 3.97, 22.52], [9.311, 7.104, 15.415], [3.312, 3.649, 24.337], [3.312, 5.088, 22.807], [8.56, 7.754, 23.909], [5.062, 2.504, 23.911], [3.313, 1.207, 24.281], [8.638, 1.424, 20.282], [1.557, 1.25, 22.332], [5.074, 5.5, 18.495], [1.582, 8.031, 18.576], [6.811, 10.342, 22.814], [10.359, 4.066, 18.887], [10.386, 0.132, 20.704], [4.983, 2.87, 18.549], [8.561, 2.504, 23.916], [3.267, 2.652, 20.313], [10.263, 2.681, 20.465], [6.815, 1.209, 24.289], [3.25, 3.898, 16.655], [3.25, 7.906, 20.522], [1.596, 6.715, 20.258], [0.413, 6.753, 16.932], [5.249, 7.186, 16.827], [4.007, 7.382, 15.001], [9.311, 1.978, 18.251], [0.775, 2.552, 15.888], [8.904, 3.262, 14.593], [10.371, 7.897, 20.631], [4.852, 0.174, 18.73], [6.025, 1.415, 12.385], [4.952, 8.148, 18.802], [9.817, 9.917, 17.093], [1.496, 7.956, 15.544], [7.029, 7.844, 20.078], [7.322, 3.306, 16.736], [4.677, 1.363, 16.41], [8.304, 5.215, 15.405], [8.431, 8.971, 15.583], [4.398, 4.841, 14.489]]}, "run_times": ["melt and quench of 2 cells with the learned potential PET-MAD, 64 runs (162 atoms): 2,029 to 4,530 s each on 4 vCPUs (AMD EPYC, Intel Xeon).", "r²SCAN relaxation, 128 runs (162 atoms): 105 to 1,453 s each on 16 vCPUs (AMD EPYC, Intel Xeon).", "HSE06 single point, 4 runs (162 atoms): 361 to 460 s each on 16 vCPUs (AMD EPYC)."]}